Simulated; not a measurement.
{"formula": "NH4N5", "space_group": "Pcca", "property": "electric field gradients and quadrupole couplings", "method": {"name": "r²SCAN+rVV10", "program": "dft", "known_error": "In our tests on 74 crystals, 83 quadrupole couplings of various elements lay typically 10% from the measured ones, and within 25% four times in five, though small ones can be far off."}, "notes": ["The gradients are for atoms at rest. Vzz is the tensor's principal value of largest size. A coupling is the size of eQVzz/h, for the isotope's tabulated quadrupole moment Q (Stone, IAEA, INDC(NDS)-0833, 2021). A site's number counts its element's sites in the structure's order.", "Our tests had no ²H, and no ¹⁴N in a molecule. Where water or a CH₃, NH₃ or NH₄ group turns, a measured coupling is an average, and can be far smaller.", "The remaining notes are on the crystal's structure and ground state.", "In a crystal of molecules, the gap in r²SCAN+rVV10 was typically 35 to 45% narrower than by G₀W₀ in our tests."], "values": {"sites": {"N1": {"Vzz_1e21_V_per_m2": 0.22, "asymmetry": 0.52, "Vzz_axis": "at 37° to the line to its nearest atom, an H", "isotope": "14N", "quadrupole_coupling_size_MHz": 0.108, "highest_NQR_line_MHz": 0.095}, "N2": {"Vzz_1e21_V_per_m2": -9.2, "asymmetry": 0.35, "Vzz_axis": "along c", "isotope": "14N", "quadrupole_coupling_size_MHz": 4.55, "highest_NQR_line_MHz": 3.81}, "N3": {"Vzz_1e21_V_per_m2": -8.49, "asymmetry": 0.47, "Vzz_axis": "at 54° to its shortest bond (to N)", "isotope": "14N", "quadrupole_coupling_size_MHz": 4.2, "highest_NQR_line_MHz": 3.64}, "N4": {"Vzz_1e21_V_per_m2": -8.58, "asymmetry": 0.46, "Vzz_axis": "at 54° to its shortest bond (to N)", "isotope": "14N", "quadrupole_coupling_size_MHz": 4.24, "highest_NQR_line_MHz": 3.67}, "H1": {"Vzz_1e21_V_per_m2": 2.72, "asymmetry": 0.01, "isotope": "2H", "quadrupole_coupling_size_MHz": 0.188, "highest_NQR_line_MHz": 0.142}, "H2": {"Vzz_1e21_V_per_m2": 2.61, "asymmetry": 0.02, "isotope": "2H", "quadrupole_coupling_size_MHz": 0.181, "highest_NQR_line_MHz": 0.136}}}, "structure": {"cell": {"a": 9.768, "b": 3.587, "c": 10.274}, "sites": [["N", "4c", 0, 0.4468, 0.25], ["N", "4d", 0.25, 0, 0.1275], ["N", "8f", 0.152, 0.1281, 0.5521], ["N", "8f", 0.1892, 0.0786, 0.43], ["H", "8f", 0.0449, 0.3918, 0.6785], ["H", "8f", 0.0742, 0.2857, 0.2951]], "relaxed_in": "r²SCAN+rVV10", "starting_structure": "a measured one from the Crystallography Open Database"}, "ground_state": {"method": "r²SCAN+rVV10", "program": "dft", "energy_above_hull_meV_per_atom": 213, "magnetic_order": "none"}, "notes_on_the_results": {"notes": ["By Löwdin's projections, N2's p orbital along the axis of Vzz holds 1.50 electrons, and the two across it 1.07 each on average; N3's p orbital along the axis of Vzz holds 1.48 electrons, and the two across it 1.08 each on average; N4's p orbital along the axis of Vzz holds 1.47 electrons, and the two across it 1.07 each on average. These counts move charge from anions to cations, so they compare only between sites with like neighbours, and to about 0.03 electron. In our tests such counts followed large changes of a gradient, but not always those of about 10%.", "The remaining notes are on the crystal's structure and ground state.", "Its volume ends 7% smaller and its cell's b ends 9% shorter than in the measured structure from which it began. The calculation leaves out thermal and zero-point expansion."]}, "run_times": {"this_property": ["r²SCAN+rVV10 single point with electric field gradients (40 atoms, 108 k-points): 9 s on 16 vCPUs (AMD EPYC).", "r²SCAN+rVV10 single point (40 atoms, 108 k-points): 13 s on 16 vCPUs (AMD EPYC).", "Together these used 5.9 vCPU-minutes."]}}